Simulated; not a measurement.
{"formula": "Ba2SmInSe5", "space_group": "Cmc2_1", "property": "effective masses", "method": {"name": "r²SCAN+rVV10 without spin–orbit coupling or phonons, as the bare bands' conductivity masses, averaged over each edge's carriers at 300 K", "program": "Our DFT code and BoltzTraP2 26.3.1", "known_error": "We have no test with 4f electrons in the core, and in our tests against HSE06 with spin–orbit coupling, r²SCAN's mean masses were 8% off for the electrons of 12 semiconductors and 13% off for the holes of nine, which were mostly too light."}, "notes": ["A carrier's mass is the harmonic mean over directions.", "The distance to the next band is the least at one k-point, among the states within 0.1 eV of the edge.", "Spin–orbit coupling on its heavy atoms can change the masses markedly.", "Real 4f levels, which are left out, can lie within the gap, and then take the place of a band edge.", "The remaining notes are on the crystal's structure and ground state.", "Sm is calculated as trivalent, with its 4f electrons held in the core, so their moment and levels are left out. Its PAW file is pslibrary's, regenerated with an added f projector that was set by agreement with VASP.", "Sm's empty 4f level may really lie below the conduction band, and narrow the gap.", "The gap in r²SCAN+rVV10 is typically 20 to 30% too narrow, by our tests."], "values": {"electron_mass_mₑ": 0.26, "electron_masses_by_direction_mₑ": {"along a": 0.17, "along c": 0.28, "along b": 0.51}, "electron_density_of_states_mass_mₑ": 0.27, "effective_density_of_conduction_states_at_300_K_per_cm3": 3.5e+18, "conduction_bottom_at": "Γ", "distance_to_the_next_conduction_band_eV": 0.48, "hole_mass_mₑ": 0.92, "hole_masses_by_direction_mₑ": {"along b": 0.42, "along a": 2.2, "along c": 2.5}, "hole_density_of_states_mass_mₑ": 1.2, "effective_density_of_valence_states_at_300_K_per_cm3": 3.2e+19, "valence_top_at": "Γ", "distance_to_the_next_valence_band_eV": 0.0}, "structure": {"cell": {"a": 4.302, "b": 18.905, "c": 13.325}, "sites": [["Ba", "4a", 0, 0.1164, 0], ["Ba", "4a", 0, 0.1312, 0.3675], ["Sm", "4a", 0, 0.211, 0.6646], ["In", "4a", 0, 0.4486, 0.2449], ["Se", "4a", 0, 0.0481, 0.6322], ["Se", "4a", 0, 0.2909, 0.021], ["Se", "4a", 0, 0.3143, 0.3158], ["Se", "4a", 0, 0.3588, 0.6813], ["Se", "4a", 0, 0.4948, 0.9166]], "relaxed_in": "r²SCAN+rVV10", "starting_structure": "a measured one from the Crystallography Open Database"}, "ground_state": {"method": "r²SCAN+rVV10", "program": "our DFT code", "energy_above_hull_meV_per_atom": 0, "magnetic_order_without_4f_moments": "none"}, "run_times": {"this_property": ["Our DFT code, r²SCAN+rVV10 single point with band energies, 6 runs (18 atoms, 20 k-points): from 22 s (bands at 28 k-points) to 4.2 min (bands at 320 k-points) on 16 vCPUs (AMD EPYC), summing to 10 min.", "BoltzTraP2, band interpolation and Boltzmann transport (18 atoms, 8 bands, 344 irreducible k-points): 11 s on 4 vCPUs (AMD EPYC).", "Together these used 2.7 vCPU-hours."]}}